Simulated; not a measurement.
{"formula": "Na2CaBiH", "space_group": "P4/mmm", "property": "effective masses", "method": {"name": "r²SCAN without spin–orbit coupling or phonons, as the bare bands' conductivity masses, averaged over each edge's carriers at 300 K", "program": "The DFT code and BoltzTraP2 26.3.1", "known_error": "Without spin–orbit coupling, masses in compounds of Tl, Pb, Bi, Po or At can be far off, and in our tests on two lead chalcogenides were about four times the measured ones or more."}, "notes": ["A carrier's mass is the harmonic mean over directions.", "The distance to the next band is the least at one k-point, among the states within 0.1 eV of the edge.", "Spin–orbit coupling on its heavy atoms can change the masses markedly.", "The remaining notes are on the crystal's structure and ground state.", "Without spin–orbit coupling, the gap in r²SCAN of a compound of Pb, Bi or Po can be far wider than the real one, as it is in PbTe and Bi₂Te₃.", "With spin–orbit coupling a gap in r²SCAN is usually too narrow, so it needn't be nearer the real one than the gap without."], "caution": "Some of these results are doubtful; see the notes after them.", "structure": {"cell": {"a": 4.712, "c": 5.072}, "sites": [["Na", "2e", 0, 0.5, 0.5], ["Ca", "1a", 0, 0, 0], ["Bi", "1c", 0.5, 0.5, 0], ["H", "1b", 0, 0, 0.5]], "relaxed_in": "r²SCAN", "starting_structure": "a calculated one from the Alexandria database"}, "values": {"electron_mass_mₑ": 0.46, "electron_masses_by_direction_mₑ": {"in the ab plane": 0.48, "along c": 0.43}, "electron_density_of_states_mass_mₑ": 0.8, "effective_density_of_conduction_states_at_300_K_per_cm3": 1.8e+19, "conduction_bottom_at": "A", "distance_to_the_next_conduction_band_eV": 0.0, "hole_mass_mₑ": 0.41, "hole_masses_by_direction_mₑ": {"in the ab plane": 0.56, "along c": 0.26}, "hole_density_of_states_mass_mₑ": 0.54, "effective_density_of_valence_states_at_300_K_per_cm3": 9.8e+18, "valence_top_at": "M", "distance_to_the_next_valence_band_eV": 0.0}, "ground_state": {"method": "r²SCAN", "program": "dft", "energy_above_hull_meV_per_atom": 23, "magnetic_order": "none"}, "notes_on_the_results": {"notes": ["Two bands meet at the conduction bottom, to within 5 meV.", "With spin–orbit coupling the valence top is at Z, so the holes' masses may differ from these."]}, "run_times": {"this_property": ["r²SCAN single point with band energies, 6 runs (5 atoms, 192 k-points): from 8 s (bands at 60 k-points) to 13 s (bands at 237 k-points) on 4 vCPUs (Intel Xeon), summing to 59 s.", "BoltzTraP2, band interpolation and Boltzmann transport (5 atoms, 4 bands, 747 irreducible k-points): 29 s on 4 vCPUs (AMD EPYC).", "Together these used 5.9 vCPU-minutes."]}}